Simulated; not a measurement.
{"series": "A film of tetragonal (P4mm) PbTiO₃ (001), 17 cation planes thick, at the polar bulk's lattice, between Cu(001) electrodes", "what_changes": "the film's endings", "about": "These values are gathered from the members' own records, and the series may have further members that aren't given here. A pair of members is compared in the methods that have both. The methods disagree on it if two put it in opposite orders, each by more than any stated margin, and it's otherwise too close to tell if one is within that margin. Signs are counted likewise. A percentage is null where the mean size is within the margin. Agreement between methods doesn't show that they're right.", "quantities": [{"quantity": "the electron barrier at the top electrode, with the polarisation pointing towards it, with HSE06's band edges, in eV", "methods_and_checks": ["Each is a shorted, periodic stack at 0 K, relaxed in r²SCAN+rVV10 in VASP from one domain, with interfaces that the learned potential PET-MAD proposed. The other methods are single points on that structure. The electrodes are strained onto the film, by amounts and in cells that can differ between members. An alloy is one ordered arrangement. A stack with an electrode of pure Fe, Co or Ni has collinear spin, and any other has no spin, even if it's magnetic. A barrier is the distance from the Fermi level to the film's band edge, extrapolated to its outermost cations along the straight line of the electrostatic potential at its middle's atoms, whose slope is the field. In a polar (001) fluorite that line is fitted with a tail from each face, which falls to 31% a plane, so its field is the one that the middle would have without the faces' distortions. The values with HSE06's edges are r²SCAN+rVV10's, moved by HSE06's shift of the edge in the film's bulk, so for one bulk their changes are r²SCAN+rVV10's own. These ideal interfaces miss our marks against measured ones, which are rough, oxidised and full of defects. Our 52 barriers with HSE06's edges are a mean of 0.6 eV (28%) off, counting three that we couldn't calculate as wholly wrong, and their changes between electrodes 0.47 eV (94%), with 71% of signs right. In GaN the Fermi level always came out too near the valence band, by up to 1.2 eV. In our own tests, HSE06 in the whole stack differed from its edges alone by a mean of 0.15 eV, and by up to 0.7 (25%). An electrode twice as thick moved two stacks' barriers by up to 0.07 eV (3%), and Quantum ESPRESSO matched VASP's PBEsol barriers to a mean of 0.01 eV (under 1%). Faces of nearly the same energy can have very different barriers, and the search can miss a lower one. Between HfO₂, Hf₀.₅Zr₀.₅O₂ and ZrO₂ on one electrode, beyond the usual shift between those films, 30% of the barriers differed by over 0.25 eV (14% of their mean), and the worst by 2.5 eV, which can reverse the change on switching. So such a difference may come from the face that was found, and not from the film or electrode."], "members": [{"member": "ending in PbO", "note": "It has doubts on the k-mesh and carriers that may spill into the film in r²SCAN+rVV10.", "HSE06's edges on r²SCAN+rVV10's line-up": 0.77}, {"member": "ending in TiO₂", "note": "It has doubts on the k-mesh. "}]}, {"quantity": "the electron barrier at the top electrode, with the polarisation pointing towards it, in eV", "methods_and_checks": ["Each is a shorted, periodic stack at 0 K, relaxed in r²SCAN+rVV10 in VASP from one domain, with interfaces that the learned potential PET-MAD proposed. The other methods are single points on that structure. The electrodes are strained onto the film, by amounts and in cells that can differ between members. An alloy is one ordered arrangement. A stack with an electrode of pure Fe, Co or Ni has collinear spin, and any other has no spin, even if it's magnetic. A barrier is the distance from the Fermi level to the film's band edge, extrapolated to its outermost cations along the straight line of the electrostatic potential at its middle's atoms, whose slope is the field. In a polar (001) fluorite that line is fitted with a tail from each face, which falls to 31% a plane, so its field is the one that the middle would have without the faces' distortions. These ideal interfaces miss our marks against measured ones, which are rough, oxidised and full of defects. Our 52 barriers with HSE06's edges are a mean of 0.6 eV (28%) off, counting three that we couldn't calculate as wholly wrong, and their changes between electrodes 0.47 eV (94%), with 71% of signs right. In GaN the Fermi level always came out too near the valence band, by up to 1.2 eV. In our own tests, HSE06 in the whole stack differed from its edges alone by a mean of 0.15 eV, and by up to 0.7 (25%). An electrode twice as thick moved two stacks' barriers by up to 0.07 eV (3%), and Quantum ESPRESSO matched VASP's PBEsol barriers to a mean of 0.01 eV (under 1%). Faces of nearly the same energy can have very different barriers, and the search can miss a lower one. Between HfO₂, Hf₀.₅Zr₀.₅O₂ and ZrO₂ on one electrode, beyond the usual shift between those films, 30% of the barriers differed by over 0.25 eV (14% of their mean), and the worst by 2.5 eV, which can reverse the change on switching. So such a difference may come from the face that was found, and not from the film or electrode."], "members": [{"member": "ending in PbO", "note": "It has doubts on the k-mesh and carriers that may spill into the film in r²SCAN+rVV10.", "r²SCAN+rVV10": 0.24, "PBEsol": 0.13, "LDA": 0.06, "RPBE": 0.14}, {"member": "ending in TiO₂", "note": "It has doubts on the k-mesh. ", "r²SCAN+rVV10": -0.51, "PBEsol": -0.49, "LDA": -0.48, "RPBE": -0.48}], "agreement": {"margin": 0.05, "all methods": {"on_each_member's_sign": {"agree": 2, "disagree": 0}, "on_each_pair's_order": {"agree": 1, "disagree": 0}}, "PBEsol against r²SCAN+rVV10": {"on_each_member's_sign": {"agree": 2, "disagree": 0}, "on_each_pair's_order": {"agree": 1, "disagree": 0}, "mean_difference": -0.045, "mean_absolute_difference_as_percent_of_the_mean_size": 17.3, "mean_absolute_difference_in_changes_between_members_as_percent_of_their_mean_size": 17.3}, "LDA against r²SCAN+rVV10": {"on_each_member's_sign": {"agree": 2, "disagree": 0}, "on_each_pair's_order": {"agree": 1, "disagree": 0}, "mean_difference": -0.075, "mean_absolute_difference_as_percent_of_the_mean_size": 28.0, "mean_absolute_difference_in_changes_between_members_as_percent_of_their_mean_size": 28.0}, "RPBE against r²SCAN+rVV10": {"on_each_member's_sign": {"agree": 2, "disagree": 0}, "on_each_pair's_order": {"agree": 1, "disagree": 0}, "mean_difference": -0.035, "mean_absolute_difference_as_percent_of_the_mean_size": 17.3, "mean_absolute_difference_in_changes_between_members_as_percent_of_their_mean_size": 17.3}}}, {"quantity": "the electron barrier at the top electrode, with the polarisation pointing away from it, with HSE06's band edges, in eV", "methods_and_checks": ["Each is a shorted, periodic stack at 0 K, relaxed in r²SCAN+rVV10 in VASP from one domain, with interfaces that the learned potential PET-MAD proposed. The other methods are single points on that structure. The electrodes are strained onto the film, by amounts and in cells that can differ between members. An alloy is one ordered arrangement. A stack with an electrode of pure Fe, Co or Ni has collinear spin, and any other has no spin, even if it's magnetic. A barrier is the distance from the Fermi level to the film's band edge, extrapolated to its outermost cations along the straight line of the electrostatic potential at its middle's atoms, whose slope is the field. In a polar (001) fluorite that line is fitted with a tail from each face, which falls to 31% a plane, so its field is the one that the middle would have without the faces' distortions. The values with HSE06's edges are r²SCAN+rVV10's, moved by HSE06's shift of the edge in the film's bulk, so for one bulk their changes are r²SCAN+rVV10's own. These ideal interfaces miss our marks against measured ones, which are rough, oxidised and full of defects. Our 52 barriers with HSE06's edges are a mean of 0.6 eV (28%) off, counting three that we couldn't calculate as wholly wrong, and their changes between electrodes 0.47 eV (94%), with 71% of signs right. In GaN the Fermi level always came out too near the valence band, by up to 1.2 eV. In our own tests, HSE06 in the whole stack differed from its edges alone by a mean of 0.15 eV, and by up to 0.7 (25%). An electrode twice as thick moved two stacks' barriers by up to 0.07 eV (3%), and Quantum ESPRESSO matched VASP's PBEsol barriers to a mean of 0.01 eV (under 1%). Faces of nearly the same energy can have very different barriers, and the search can miss a lower one. Between HfO₂, Hf₀.₅Zr₀.₅O₂ and ZrO₂ on one electrode, beyond the usual shift between those films, 30% of the barriers differed by over 0.25 eV (14% of their mean), and the worst by 2.5 eV, which can reverse the change on switching. So such a difference may come from the face that was found, and not from the film or electrode."], "members": [{"member": "ending in PbO", "note": "It has doubts on the k-mesh and carriers that may spill into the film in r²SCAN+rVV10.", "HSE06's edges on r²SCAN+rVV10's line-up": 1.85}, {"member": "ending in TiO₂", "note": "It has doubts on the k-mesh. ", "HSE06's edges on r²SCAN+rVV10's line-up": 1.1}]}, {"quantity": "the electron barrier at the top electrode, with the polarisation pointing away from it, in eV", "methods_and_checks": ["Each is a shorted, periodic stack at 0 K, relaxed in r²SCAN+rVV10 in VASP from one domain, with interfaces that the learned potential PET-MAD proposed. The other methods are single points on that structure. The electrodes are strained onto the film, by amounts and in cells that can differ between members. An alloy is one ordered arrangement. A stack with an electrode of pure Fe, Co or Ni has collinear spin, and any other has no spin, even if it's magnetic. A barrier is the distance from the Fermi level to the film's band edge, extrapolated to its outermost cations along the straight line of the electrostatic potential at its middle's atoms, whose slope is the field. In a polar (001) fluorite that line is fitted with a tail from each face, which falls to 31% a plane, so its field is the one that the middle would have without the faces' distortions. These ideal interfaces miss our marks against measured ones, which are rough, oxidised and full of defects. Our 52 barriers with HSE06's edges are a mean of 0.6 eV (28%) off, counting three that we couldn't calculate as wholly wrong, and their changes between electrodes 0.47 eV (94%), with 71% of signs right. In GaN the Fermi level always came out too near the valence band, by up to 1.2 eV. In our own tests, HSE06 in the whole stack differed from its edges alone by a mean of 0.15 eV, and by up to 0.7 (25%). An electrode twice as thick moved two stacks' barriers by up to 0.07 eV (3%), and Quantum ESPRESSO matched VASP's PBEsol barriers to a mean of 0.01 eV (under 1%). Faces of nearly the same energy can have very different barriers, and the search can miss a lower one. Between HfO₂, Hf₀.₅Zr₀.₅O₂ and ZrO₂ on one electrode, beyond the usual shift between those films, 30% of the barriers differed by over 0.25 eV (14% of their mean), and the worst by 2.5 eV, which can reverse the change on switching. So such a difference may come from the face that was found, and not from the film or electrode."], "members": [{"member": "ending in PbO", "note": "It has doubts on the k-mesh and carriers that may spill into the film in r²SCAN+rVV10.", "r²SCAN+rVV10": 1.33, "PBEsol": 1.15, "LDA": 1.11, "RPBE": 1.19}, {"member": "ending in TiO₂", "note": "It has doubts on the k-mesh. ", "r²SCAN+rVV10": 0.57, "PBEsol": 0.45, "LDA": 0.42, "RPBE": 0.47}], "agreement": {"margin": 0.05, "all methods": {"on_each_member's_sign": {"agree": 2, "disagree": 0}, "on_each_pair's_order": {"agree": 1, "disagree": 0}}, "PBEsol against r²SCAN+rVV10": {"on_each_member's_sign": {"agree": 2, "disagree": 0}, "on_each_pair's_order": {"agree": 1, "disagree": 0}, "mean_difference": -0.15, "mean_absolute_difference_as_percent_of_the_mean_size": 15.8, "mean_absolute_difference_in_changes_between_members_as_percent_of_their_mean_size": 7.9}, "LDA against r²SCAN+rVV10": {"on_each_member's_sign": {"agree": 2, "disagree": 0}, "on_each_pair's_order": {"agree": 1, "disagree": 0}, "mean_difference": -0.185, "mean_absolute_difference_as_percent_of_the_mean_size": 19.5, "mean_absolute_difference_in_changes_between_members_as_percent_of_their_mean_size": 9.2}, "RPBE against r²SCAN+rVV10": {"on_each_member's_sign": {"agree": 2, "disagree": 0}, "on_each_pair's_order": {"agree": 1, "disagree": 0}, "mean_difference": -0.12, "mean_absolute_difference_as_percent_of_the_mean_size": 12.6, "mean_absolute_difference_in_changes_between_members_as_percent_of_their_mean_size": 5.3}}}, {"quantity": "the upward polarisation in the film's middle, as a share of the bulk's at the same strain, after relaxing from the upward state", "methods_and_checks": ["Each is a shorted, periodic stack at 0 K, relaxed in r²SCAN+rVV10 in VASP from one domain, with interfaces that the learned potential PET-MAD proposed. The other methods are single points on that structure. The electrodes are strained onto the film, by amounts and in cells that can differ between members. An alloy is one ordered arrangement. A stack with an electrode of pure Fe, Co or Ni has collinear spin, and any other has no spin, even if it's magnetic. The barriers' changes on switching also miss our mark. Eight are a mean of 0.7 eV (130%) from measured ones, which is worse than guessing no change. SrRuO₃'s screening length on BaTiO₃ is 2.1 and 3.4 times two measured ones. An electrode twice as thick moved two stacks' changes by 0.05 eV (14 and 10%). Faces of nearly the same energy can have very different barriers, and the search can miss a lower one. Between HfO₂, Hf₀.₅Zr₀.₅O₂ and ZrO₂ on one electrode, beyond the usual shift between those films, 30% of the barriers differed by over 0.25 eV (14% of their mean), and the worst by 2.5 eV, which can reverse the change on switching. So such a difference may come from the face that was found, and not from the film or electrode."], "members": [{"member": "ending in PbO", "note": "It has doubts on the k-mesh and carriers that may spill into the film in r²SCAN+rVV10.", "r²SCAN+rVV10": 0.84}, {"member": "ending in TiO₂", "note": "It has doubts on the k-mesh. ", "r²SCAN+rVV10": 0.74}]}, {"quantity": "the top electrode's electron barrier with the polarisation pointing away from it, less that with it pointing towards it, in eV", "methods_and_checks": ["Each is a shorted, periodic stack at 0 K, relaxed in r²SCAN+rVV10 in VASP from one domain, with interfaces that the learned potential PET-MAD proposed. The other methods are single points on that structure. The electrodes are strained onto the film, by amounts and in cells that can differ between members. An alloy is one ordered arrangement. A stack with an electrode of pure Fe, Co or Ni has collinear spin, and any other has no spin, even if it's magnetic. A barrier is the distance from the Fermi level to the film's band edge, extrapolated to its outermost cations along the straight line of the electrostatic potential at its middle's atoms, whose slope is the field. In a polar (001) fluorite that line is fitted with a tail from each face, which falls to 31% a plane, so its field is the one that the middle would have without the faces' distortions. A cubic electrode on a perovskite starts from one registry in both polarities, and otherwise each polarity has its own lowest interfaces. A change in their bonding can outweigh the imperfect screening, and reverse the sign. The barriers' changes on switching also miss our mark. Eight are a mean of 0.7 eV (130%) from measured ones, which is worse than guessing no change. SrRuO₃'s screening length on BaTiO₃ is 2.1 and 3.4 times two measured ones. An electrode twice as thick moved two stacks' changes by 0.05 eV (14 and 10%). Faces of nearly the same energy can have very different barriers, and the search can miss a lower one. Between HfO₂, Hf₀.₅Zr₀.₅O₂ and ZrO₂ on one electrode, beyond the usual shift between those films, 30% of the barriers differed by over 0.25 eV (14% of their mean), and the worst by 2.5 eV, which can reverse the change on switching. So such a difference may come from the face that was found, and not from the film or electrode."], "members": [{"member": "ending in PbO", "note": "It has doubts on the k-mesh and carriers that may spill into the film in r²SCAN+rVV10.", "PBEsol": 1.02, "LDA": 1.04, "RPBE": 1.05}, {"member": "ending in TiO₂", "note": "It has doubts on the k-mesh. "}]}, {"quantity": "the top electrode's effective screening length, in Å", "methods_and_checks": ["Each is a shorted, periodic stack at 0 K, relaxed in r²SCAN+rVV10 in VASP from one domain, with interfaces that the learned potential PET-MAD proposed. The other methods are single points on that structure. The electrodes are strained onto the film, by amounts and in cells that can differ between members. An alloy is one ordered arrangement. A stack with an electrode of pure Fe, Co or Ni has collinear spin, and any other has no spin, even if it's magnetic. A barrier is the distance from the Fermi level to the film's band edge, extrapolated to its outermost cations along the straight line of the electrostatic potential at its middle's atoms, whose slope is the field. In a polar (001) fluorite that line is fitted with a tail from each face, which falls to 31% a plane, so its field is the one that the middle would have without the faces' distortions. The effective screening length is ε₀ times the barrier's change on switching, over the displacement field's. A cubic electrode on a perovskite starts from one registry in both polarities, and otherwise each polarity has its own lowest interfaces. A change in their bonding can outweigh the imperfect screening, and reverse the sign. The barriers' changes on switching also miss our mark. Eight are a mean of 0.7 eV (130%) from measured ones, which is worse than guessing no change. SrRuO₃'s screening length on BaTiO₃ is 2.1 and 3.4 times two measured ones. An electrode twice as thick moved two stacks' changes by 0.05 eV (14 and 10%). Faces of nearly the same energy can have very different barriers, and the search can miss a lower one. Between HfO₂, Hf₀.₅Zr₀.₅O₂ and ZrO₂ on one electrode, beyond the usual shift between those films, 30% of the barriers differed by over 0.25 eV (14% of their mean), and the worst by 2.5 eV, which can reverse the change on switching. So such a difference may come from the face that was found, and not from the film or electrode."], "members": [{"member": "ending in PbO", "note": "It has doubts on the k-mesh and carriers that may spill into the film in r²SCAN+rVV10.", "r²SCAN+rVV10": 0.064}, {"member": "ending in TiO₂", "note": "It has doubts on the k-mesh. "}]}, {"quantity": "the field along the polarisation, in MV/cm", "methods_and_checks": ["Each is a shorted, periodic stack at 0 K, relaxed in r²SCAN+rVV10 in VASP from one domain, with interfaces that the learned potential PET-MAD proposed. The other methods are single points on that structure. The electrodes are strained onto the film, by amounts and in cells that can differ between members. An alloy is one ordered arrangement. A stack with an electrode of pure Fe, Co or Ni has collinear spin, and any other has no spin, even if it's magnetic. A barrier is the distance from the Fermi level to the film's band edge, extrapolated to its outermost cations along the straight line of the electrostatic potential at its middle's atoms, whose slope is the field. In a polar (001) fluorite that line is fitted with a tail from each face, which falls to 31% a plane, so its field is the one that the middle would have without the faces' distortions. A cubic electrode on a perovskite starts from one registry in both polarities, and otherwise each polarity has its own lowest interfaces. A change in their bonding can outweigh the imperfect screening, and reverse the sign. The barriers' changes on switching also miss our mark. Eight are a mean of 0.7 eV (130%) from measured ones, which is worse than guessing no change. SrRuO₃'s screening length on BaTiO₃ is 2.1 and 3.4 times two measured ones. An electrode twice as thick moved two stacks' changes by 0.05 eV (14 and 10%). Faces of nearly the same energy can have very different barriers, and the search can miss a lower one. Between HfO₂, Hf₀.₅Zr₀.₅O₂ and ZrO₂ on one electrode, beyond the usual shift between those films, 30% of the barriers differed by over 0.25 eV (14% of their mean), and the worst by 2.5 eV, which can reverse the change on switching. So such a difference may come from the face that was found, and not from the film or electrode."], "members": [{"member": "ending in PbO", "note": "It has doubts on the k-mesh and carriers that may spill into the film in r²SCAN+rVV10.", "r²SCAN+rVV10": -3.31, "PBEsol": -3.12, "LDA": -3.19, "RPBE": -3.21}, {"member": "ending in TiO₂", "note": "It has doubts on the k-mesh. "}]}]}